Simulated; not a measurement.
{"property": "energy of a planar fault", "host": "Zr", "host_structure": "hcp", "fault": "I2 stacking fault on (0 0 0 1)", "condition": "+2% of biaxial strain", "series": ["The I2 stacking fault on (0 0 0 1) in hcp Zr, by biaxial strain"], "definition": "The energy is the excess over the perfect crystal, for each unit of the fault's area. The strain lies in the fault's plane, and the crystal is free along the normal.", "method": "r²SCAN, with plane waves and PAW, in a periodic cell of 10 atoms with no vacuum, and one fault in its 25 Å. The stacking defines the structure, so none was searched for. The atoms and the cell relaxed along the normal, keeping the threefold symmetry. The plane waves faded out smoothly about a cutoff of 300 eV, with Gaussian smearing of 0.2 eV, and energies are taken to zero width. It was relaxed on 18×18×3 (generalised) k-points, and its energy is on 34×34×5 (generalised). The DFT code's search for lower electronic states ran on each final structure, and included magnetic ones. PBEsol, RPBE and LDA repeated it as single points on r²SCAN's structures, at 300, 300 and 300 eV. The structures were scaled by 0.986 for PBEsol, 1.007 for RPBE and 0.976 for LDA, which brings the pure host to that functional's own volume. There is no spin–orbit coupling, and no vibration or temperature. Neighbours are listed out to 3.89 Å, or to 1.22 times the nearest one's distance if that is more.", "known_errors": "Against measured intrinsic faults in eight fcc metals, three of them from compilations, the median error was 7% (11 mJ/m²) in r²SCAN, 9% in PBEsol and 21% in RPBE. Other stackings weren't checked, nor any hcp metal but Co. Cells half as long again moved 14 faults' energies by 1.2 mJ/m² (0.5%) on average, and at most by 9 (2.5%). A metal's expansion is an estimate, corrected by the finer mesh's stress and a guessed stiffness, and can differ by 0.05 Å from its relaxed structure's. The effect of strain or of carriers hasn't been checked against measurements.", "fault_energy_mJ_per_m2": {"r2SCAN": 301, "PBEsol": 225, "RPBE": 245, "LDA": 200}, "agreement": "The methods agree on the sign. They span 101, or 42% of their mean size.", "at_the_fault_r2SCAN": {"energy_for_each_cell_of_the_plane_meV": 178.4, "area_of_that_cell_ang2": 9.49, "on_the_coarser_mesh_mJ_per_m2": 301, "expansion_along_the_normal_ang": 0.06, "layers_by_cubic_or_hexagonal_stacking": "hhhhcchhhh", "nearest_inequivalent_atoms": [{"element": "Zr", "height_ang": -3.83, "stacking": "hexagonal", "neighbours_ang": "6 Zr at 3.188, 6 Zr at 3.310"}, {"element": "Zr", "height_ang": -1.28, "stacking": "cubic", "neighbours_ang": "3 Zr at 3.190, 3 Zr at 3.195, 6 Zr at 3.310"}]}, "perfect_crystal_r2SCAN": {"space_group": "P6_3/mmc (194)", "unstrained_cell_to_which_the_indices_refer": {"a_ang": 3.245, "b_ang": 3.245, "c_ang": 5.155, "alpha": 90.0, "beta": 90.0, "gamma": 120.0}, "bulk_modulus_at_fixed_shape_and_sites_GPa": 95, "stress_xx_yy_zz_GPa_tension_positive": [3.3, 3.3, 0.0], "atoms": [{"element": "Zr", "neighbours_ang": "6 Zr at 3.179, 6 Zr at 3.310"}]}, "structure_r2SCAN": {"space_group": "R-3m (166)", "cell_ang": [[3.31, 0.0, 0.0], [1.655, 2.866, 0.0], [-1.655, -0.955, 25.467]], "atoms_ang": ["Zr 0.000 0.000 -0.029", "Zr 3.310 1.911 2.513", "Zr 0.000 0.000 5.050", "Zr 3.310 1.911 7.599", "Zr 0.000 0.000 10.154", "Zr 1.655 0.955 12.714", "Zr 3.310 1.911 15.268", "Zr 1.655 0.955 17.817", "Zr 3.310 1.911 20.355", "Zr 1.655 0.955 22.897"]}, "run_times": ["r²SCAN relaxation of the perfect crystal, in the DFT code (2 atoms): 15 s on 8 vCPUs (AMD EPYC).", "r²SCAN relaxation of a fault, with single points of it and of the perfect crystal, in the DFT code (10 atoms): 243 s on 16 vCPUs (AMD EPYC 9755).", "PBEsol search for the perfect crystal's volume, in the DFT code (2 atoms): 27 s on 8 vCPUs (Intel Xeon).", "PBEsol single points on r²SCAN's structures, in the DFT code (10 atoms): 112 s on 16 vCPUs (Intel Xeon 6975P-C).", "RPBE search for the perfect crystal's volume, in the DFT code (2 atoms): 25 s on 8 vCPUs (Intel Xeon).", "RPBE single points on r²SCAN's structures, in the DFT code (10 atoms): 103 s on 16 vCPUs (AMD EPYC 9755).", "LDA search for the perfect crystal's volume, in the DFT code (2 atoms): 25 s on 8 vCPUs (Intel Xeon).", "LDA single points on r²SCAN's structures, in the DFT code (10 atoms): 87 s on 16 vCPUs (Intel Xeon 6975P-C)."]}